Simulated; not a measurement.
{"series": "CH2CHN(CH2)CH2* → CH2CHNCH2* + CH2*, on the clean faces of conductors", "what_changes": "the face", "about": "These values are gathered from the members' own records, and the series may have further members that aren't given here. A pair of members is compared in the methods that have both. The methods disagree on it if two put it in opposite orders, each by more than any stated margin, and it's otherwise too close to tell if one is within that margin. Signs are counted likewise. A percentage is null where the mean size is within the margin. Agreement between methods doesn't show that they're right.", "quantities": [{"quantity": "the reaction's energy, in eV", "methods_and_checks": ["Plane-wave PAW DFT. rev-vdW-DF2 made the structures and vibrations, from starts that learned potentials proposed, and r²SCAN+rVV10, optB88-vdW and RPBE are single points on those structures. optB88-vdW is close kin to rev-vdW-DF2, so their agreement shows little, and RPBE has no dispersion, so it binds large fragments too weakly. A star marks what is adsorbed. Each fragment is alone in its cell on a clean face, where a film that grows is crowded and rough. Energies are electronic, with no zero-point energy unless they say so. Against 9 binding energies of H, O and small molecules on Ru, Rh and Ir, derived from measurements, the mean absolute error was 0.33 eV (29% of the mean size) in rev-vdW-DF2, 0.49 (43%) in r²SCAN+rVV10, 0.33 (29%) in optB88-vdW and 0.29 (25%) in RPBE. In rev-vdW-DF2, all of them were too strong. RPBE's error is mostly that of NH₃ and two alkanes, which it binds too weakly or not at all. In rev-vdW-DF2, 7 differences between them of over 0.2 eV (0.61 on average) were 25% off, and 100% had the right sign. So rev-vdW-DF2 missed our pass mark (0.2 eV and 25%, with differences under 50% off and 85% right in sign). Trends between faces are barely tested. No measured case had a halogen, a precursor or a large ligand, or was on Mo or a compound."], "members": [{"member": "NiSi₂(111)", "rev-vdW-DF2": 0.61, "r²SCAN+rVV10": 0.62, "optB88-vdW": 0.54, "RPBE": 0.5}, {"member": "Ni₂Al₃(10-11)", "rev-vdW-DF2": -0.9, "r²SCAN+rVV10": -0.94, "optB88-vdW": -0.99, "RPBE": -1.06}], "agreement": {"margin": 0.05, "all methods but RPBE": {"on_each_member's_sign": {"agree": 2, "disagree": 0}, "on_each_pair's_order": {"agree": 1, "disagree": 0}}, "all methods": {"on_each_member's_sign": {"agree": 2, "disagree": 0}, "on_each_pair's_order": {"agree": 1, "disagree": 0}}, "r²SCAN+rVV10 against rev-vdW-DF2": {"on_each_member's_sign": {"agree": 2, "disagree": 0}, "on_each_pair's_order": {"agree": 1, "disagree": 0}, "mean_difference": -0.015, "mean_absolute_difference_as_percent_of_the_mean_size": 3.3, "mean_absolute_difference_in_changes_between_members_as_percent_of_their_mean_size": 3.3}, "optB88-vdW against rev-vdW-DF2": {"on_each_member's_sign": {"agree": 2, "disagree": 0}, "on_each_pair's_order": {"agree": 1, "disagree": 0}, "mean_difference": -0.08, "mean_absolute_difference_as_percent_of_the_mean_size": 10.6, "mean_absolute_difference_in_changes_between_members_as_percent_of_their_mean_size": 1.3}, "RPBE against rev-vdW-DF2": {"on_each_member's_sign": {"agree": 2, "disagree": 0}, "on_each_pair's_order": {"agree": 1, "disagree": 0}, "mean_difference": -0.135, "mean_absolute_difference_as_percent_of_the_mean_size": 17.9, "mean_absolute_difference_in_changes_between_members_as_percent_of_their_mean_size": 3.3}}}, {"quantity": "the barrier, as the rise from the reactants to the highest of them, the top and the products, in eV", "methods_and_checks": ["Plane-wave PAW DFT. rev-vdW-DF2 made the structures and vibrations, from starts that learned potentials proposed, and r²SCAN+rVV10, optB88-vdW and RPBE are single points on those structures. optB88-vdW is close kin to rev-vdW-DF2, so their agreement shows little, and RPBE has no dispersion, so it binds large fragments too weakly. A star marks what is adsorbed. Each fragment is alone in its cell on a clean face, where a film that grows is crowded and rough. Energies are electronic, with no zero-point energy unless they say so. Against 15 barriers of small molecules on Ru, Rh, Ir and NiAl, derived from measurements (three are those of functionals that match molecular beams, one of them RPBE), the mean absolute error was 0.41 eV (46% of the mean size) in rev-vdW-DF2, 0.50 (55%) in r²SCAN+rVV10, 0.35 (39%) in optB88-vdW and 0.16 (18%) in RPBE. On average rev-vdW-DF2 put the 7 from the gas 0.56 eV (77%) too low, the 5 splittings on the surface 0.29 eV (31%) too low and the 3 recombinations 0.28 eV (22%) too high. In rev-vdW-DF2, 29 differences between them of over 0.2 eV (0.87 on average) were 58% off, and 86% had the right sign. So rev-vdW-DF2 missed our pass mark (0.2 eV and 25%, with differences under 50% off and 85% right in sign). RPBE met it. Trends between faces are barely tested. No measured case had a halogen, a precursor or a large ligand, or was on Mo or a silicide."], "members": [{"member": "NiSi₂(111)", "rev-vdW-DF2": 1.44, "r²SCAN+rVV10": 1.48, "optB88-vdW": 1.36, "RPBE": 1.39}, {"member": "Ni₂Al₃(10-11)", "rev-vdW-DF2": 1.62, "r²SCAN+rVV10": 1.75, "optB88-vdW": 1.54, "RPBE": 1.54}], "agreement": {"margin": 0.05, "all methods but RPBE": {"on_each_member's_sign": {"agree": 2, "disagree": 0}, "on_each_pair's_order": {"agree": 1, "disagree": 0}}, "all methods": {"on_each_member's_sign": {"agree": 2, "disagree": 0}, "on_each_pair's_order": {"agree": 1, "disagree": 0}}, "r²SCAN+rVV10 against rev-vdW-DF2": {"on_each_member's_sign": {"agree": 2, "disagree": 0}, "on_each_pair's_order": {"agree": 1, "disagree": 0}, "mean_difference": 0.085, "mean_absolute_difference_as_percent_of_the_mean_size": 5.6, "mean_absolute_difference_in_changes_between_members_as_percent_of_their_mean_size": 50.0}, "optB88-vdW against rev-vdW-DF2": {"on_each_member's_sign": {"agree": 2, "disagree": 0}, "on_each_pair's_order": {"agree": 1, "disagree": 0}, "mean_difference": -0.08, "mean_absolute_difference_as_percent_of_the_mean_size": 5.2, "mean_absolute_difference_in_changes_between_members_as_percent_of_their_mean_size": 0.0}, "RPBE against rev-vdW-DF2": {"on_each_member's_sign": {"agree": 2, "disagree": 0}, "on_each_pair's_order": {"agree": 1, "disagree": 0}, "mean_difference": -0.065, "mean_absolute_difference_as_percent_of_the_mean_size": 4.2, "mean_absolute_difference_in_changes_between_members_as_percent_of_their_mean_size": 16.7}}}]}